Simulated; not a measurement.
{"material": "amorphous Zr₂Al₂O₇", "defect": "interstitial H", "method": "These results are calculated by density functional theory, in the hybrid HSE06 unless a key names another functional. The film is modelled by 6 periodic cells, with no surface, which were chosen from 8 for a low energy and a wide gap. First the learned potential PET-MAD-S 1.6 quenched them from the melt at about 60 K/ps, with springs to keep hot anions from pairing. r²SCAN then aged each by keeping whichever of over 100 local disturbances lowered it, and r²SCAN+rVV10 relaxed it to zero stress. Plain r²SCAN then relaxed its atoms once more. Each site is a random hollow of a cell. The film only relaxes about the defect, and isn't melted or annealed with it, so an impurity that was there during growth may be bonded otherwise. The search can move the defect by a bond or more, and to another place at each charge. Our plane-wave PAW DFT code relaxed each charge at fixed volume and spin, first in r²SCAN (500 eV) from distorted starts and from the neighbouring charges' structures, and then in HSE06 (450 eV) from the best of those, at Γ. Spin–orbit coupling and zero-point motion are left out. Charged cells have Kumagai and Oba's correction, and vertical levels that of Gake et al., both in our own code, with the film's dielectric constants from perturbation theory in r²SCAN, at Γ in one to three of its cells.", "known_error": "In our tests, mostly on vacancies, H and main-group guests in oxides and nitrides, a site's thermodynamic level in HSE06 moved by 0.05 eV in VASP at the same structures (root mean square), by 0.2 in a cell four times as large, and by 0.2 with 60% more starts, which moved a mean of six sites by 0.1. Most hardly moved, and a few by 1 eV or more. Those starts moved HSE06's vertical levels by 0.4 eV, and formation energies in both HSE06 and r²SCAN by 0.2, apart from two sites in Si₃N₄. Where we compared them, HSE06's gaps of such cells lay from about 1.5 eV under measured ones (SiO₂ and AlN) to about 1 over (Nb₂O₅), so whether a level near an edge is in a real film's gap isn't settled.", "check_against_measurements": "In HSE06, eleven vertical levels in amorphous oxides were 0.9 eV from measured absorption, photoemission and detrapping energies (root mean square), which misses our bar of 0.6, though an absorption also has the attraction that these leave out. The error in a change was 1.2 eV, against 2.1 for predicting none. HSE06's thermodynamic levels in two silicate glasses failed against redox potentials in melts: under 80% of pairs were in order, and changes were worse than predicting none. A melt compensates each charge and these cells don't, and the errors follow the defect's charge, by about 1 eV for each unit.", "definitions": "A level is the Fermi level at which two relaxed charges are equal in energy, whatever barrier lies between them. A vertical level keeps the atoms of its first charge, and has no attraction between electron and hole. Each method's edges are its own highest filled and lowest empty levels of the same cell with nothing added. They can be tail states, and they and the film's own traps can lie on the miscoordinated atoms that a fast quench leaves. U is the level at which a charge gains an electron less that at which it loses one. It is given only at sites where every carrier is on or beside the defect, so its mean needn't be the difference of the mean levels. A carrier counts as spread if under about half of it lies in a sphere of 15 atoms' volume. So small a cell can't hold a shallow, hydrogen-like state. A state with no unpaired electron is spin-restricted. Each method has its own state of each charge, which is the lowest that it found, except that one with a spread carrier has to be 0.7 eV lower to count, and one with a carrier trapped elsewhere 0.5 eV. Charges that weren't tried can be lower, as the film itself can trap further carriers. A bond is any contact within 0.45 Å of the covalent radii's sum that no third atom bridges at over 80°. Formation energies have the Fermi level at the method's own valence edge, and exchange atoms with H₂ molecules. They leave out what the glass itself gained, where undoing the defect shows a gain. An atom's spin or share is that in its Voronoi cell.", "charges_tried": ["+1", "0", "−1"], "site": "5 of 6", "place_angstrom": [4.73, 8.74, 9.36], "the_host_cells_atoms_by_number_of_bonds_in_r2scan": {"Al": {"4": 6, "5": 8, "6": 6}, "O": {"2": 1, "3": 45, "4": 22, "5": 2}, "Zr": {"5": 1, "6": 5, "7": 12, "8": 2}}, "structure_before_relaxing_made_from_the_r2scan_host": {"lattice_angstrom": [[10.869, -0.009, 0.049], [-0.009, 10.993, -0.006], [0.049, -0.006, 10.431]], "positions_angstrom": {"Al1": [4.54, 2.2, 2.85], "Al2": [7.23, 6.58, 1.4], "Al3": [8.77, 4.85, 7.53], "Al4": [7.01, 7.08, 8.87], "Al5": [2.07, 6.8, 0.19], "Al6": [7.71, 7.57, 6.02], "Al7": [2.4, 2.73, 5.15], "Al8": [10.61, 6.17, 1.85], "Al9": [3.78, 3.19, 8.09], "Al10": [0.81, 1.35, 6.95], "Al11": [2.2, 9.69, 9.17], "Al12": [6.32, 4.21, 2.94], "Al13": [1.89, 7.08, 7.37], "Al14": [0.9, 4.27, 7.18], "Al15": [6.48, 4.08, 9.86], "Al16": [10.73, 0.27, 9.33], "Al17": [2.63, 1.6, 0.32], "Al18": [9.0, 5.16, 4.29], "Al19": [6.86, 0.26, 3.56], "Al20": [4.09, 6.06, 8.89], "O21": [10.3, 10.08, 3.22], "O22": [1.22, 5.75, 6.29], "O23": [7.69, 0.36, 1.95], "O24": [5.91, 7.18, 5.48], "O25": [10.47, 1.78, 8.33], "O26": [1.42, 1.98, 3.73], "O27": [4.53, 3.98, 2.56], "O28": [4.63, 10.39, 7.67], "O29": [9.18, 8.86, 5.87], "O30": [0.25, 7.78, 7.9], "O31": [10.21, 2.39, 2.43], "O32": [8.55, 1.32, 4.14], "O33": [1.42, 8.1, 5.55], "O34": [4.32, 8.1, 2.23], "O35": [5.29, 10.44, 3.0], "O36": [7.63, 3.9, 8.44], "O37": [5.32, 7.36, 8.68], "O38": [1.88, 6.07, 2.02], "O39": [0.51, 9.73, 10.02], "O40": [10.82, 4.63, 1.04], "O41": [3.54, 6.63, 4.18], "O42": [6.42, 0.64, 5.35], "O43": [9.19, 2.91, 10.43], "O44": [3.74, 6.48, 6.97], "O45": [0.26, 7.19, 0.34], "O46": [8.87, 6.48, 2.0], "O47": [2.47, 8.55, 0.35], "O48": [7.41, 9.53, 4.18], "O49": [6.85, 8.86, 7.02], "O50": [2.08, 10.28, 2.38], "O51": [0.95, 1.31, 10.34], "O52": [6.52, 2.17, 9.91], "O53": [3.2, 10.86, 10.04], "O54": [3.78, 2.18, 9.52], "O55": [10.35, 4.6, 8.26], "O56": [3.42, 3.81, 6.41], "O57": [3.84, 1.22, 1.6], "O58": [3.95, 1.98, 4.45], "O59": [6.32, 2.14, 3.16], "O60": [8.75, 4.31, 5.85], "O61": [2.49, 1.23, 6.31], "O62": [0.74, 2.95, 6.05], "O63": [5.01, 1.94, 7.36], "O64": [8.09, 3.92, 3.42], "O65": [10.67, 5.2, 3.64], "O66": [2.02, 3.2, 0.94], "O67": [2.32, 4.39, 4.16], "O68": [6.96, 5.92, 10.2], "O69": [0.12, 7.64, 2.97], "O70": [9.61, 9.98, 8.11], "O71": [7.2, 0.06, 8.56], "O72": [9.12, 0.4, 10.19], "O73": [4.91, 4.48, 8.81], "O74": [3.83, 6.16, 0.27], "O75": [8.26, 1.65, 6.8], "O76": [1.89, 3.52, 8.45], "O77": [9.44, 9.06, 1.13], "O78": [2.25, 6.23, 8.94], "O79": [1.17, 10.76, 7.96], "O80": [8.04, 6.51, 7.5], "O81": [5.61, 10.26, 0.19], "O82": [6.89, 3.91, 1.23], "O83": [6.0, 4.2, 4.88], "O84": [10.73, 0.31, 5.83], "O85": [6.07, 6.02, 2.65], "O86": [2.76, 8.61, 7.89], "O87": [4.41, 9.47, 5.24], "O88": [7.09, 8.33, 1.95], "O89": [8.47, 6.82, 4.56], "O90": [7.97, 8.31, 9.63], "Zr91": [5.14, 0.71, 9.17], "Zr92": [10.55, 0.92, 3.88], "Zr93": [4.37, 0.57, 5.95], "Zr94": [3.9, 10.02, 1.46], "Zr95": [7.96, 10.5, 6.7], "Zr96": [8.28, 1.89, 8.83], "Zr97": [4.37, 5.26, 5.45], "Zr98": [0.68, 9.19, 1.63], "Zr99": [0.15, 9.37, 6.51], "Zr100": [9.99, 8.29, 9.5], "Zr101": [1.05, 3.66, 2.59], "Zr102": [7.61, 10.09, 0.36], "Zr103": [0.35, 3.29, 9.92], "Zr104": [8.88, 8.44, 3.13], "Zr105": [4.71, 8.46, 6.99], "Zr106": [7.42, 2.65, 5.23], "Zr107": [8.27, 2.4, 1.75], "Zr108": [3.98, 5.94, 2.19], "Zr109": [5.53, 8.5, 3.76], "Zr110": [1.43, 6.46, 4.34], "H111": [4.73, 8.74, 9.36]}}, "gap_in_hse06_ev": 4.98, "gap_in_r2scan_ev": 3.8, "levels": [{"charges": "+1/0", "above_valence_edge_in_hse06_ev": 4.16, "below_conduction_edge_in_hse06_ev": 0.81, "above_valence_edge_in_r2scan_ev": 3.3, "notes_on_hse06": ["Here a carrier lies mainly on the film's atoms beyond the defect's first neighbours at charge 0, in a trap that the film has anyway or that the defect made."]}, {"charges": "0/−1", "above_valence_edge_in_hse06_ev": 3.2, "below_conduction_edge_in_hse06_ev": 1.78, "above_valence_edge_in_r2scan_ev": 2.44, "notes_on_hse06": ["Here a carrier lies mainly on the film's atoms beyond the defect's first neighbours at charge 0, in a trap that the film has anyway or that the defect made."]}, {"charges": "+1/−1", "above_valence_edge_in_hse06_ev": 3.68, "below_conduction_edge_in_hse06_ev": 1.3, "above_valence_edge_in_r2scan_ev": 2.87}], "states_in_hse06": [{"charge": "+1", "unpaired_electrons": 0, "carriers": "on or beside the defect", "lowest_of_the_charges_tried_at_fermi_levels": "below 3.68 eV", "formation_energy_in_hse06_ev": -2.79, "formation_energy_in_r2scan_ev": -1.96, "correction_included_in_hse06_ev": 0.15, "bonds_of_the_added_H": "O at 0.98 Å", "unpaired_electrons_tried_in_either_method": [0], "starts": {"HSE06": 1, "r²SCAN": 25}, "largest_force_ev_per_angstrom": 0.041, "relaxed_positions_of_atoms_that_moved_over_0.15_angstrom": {"O81": [5.59, 9.95, 0.05], "H111": [5.46, 9.15, 9.93]}}, {"charge": "0", "unpaired_electrons": 1, "carriers": "some trapped elsewhere in the film", "formation_energy_in_hse06_ev": 1.37, "formation_energy_in_r2scan_ev": 1.34, "bonds_of_the_added_H": "O at 0.98 Å", "atoms_with_most_spin": [{"atom": "Zr97", "spin": 0.42, "from_the_added_atom_angstrom": 5.2, "bonds": "O at 2.03, O at 2.04, O at 2.15, O at 2.15, O at 2.27, O at 2.78 Å"}, {"atom": "Zr108", "spin": 0.29, "from_the_added_atom_angstrom": 2.5, "bonds": "O at 2.02, O at 2.09, O at 2.10, O at 2.18, O at 2.28, O at 2.35, O at 2.52 Å"}], "other_minima": [{"uncorrected_energy_over_this_in_hse06_ev": 1.25, "unpaired_electrons": 1, "carriers": "on or beside the defect"}], "unpaired_electrons_tried_in_either_method": [1], "starts": {"HSE06": 2, "r²SCAN": 28}, "largest_force_ev_per_angstrom": 0.037, "relaxed_positions_of_atoms_that_moved_over_0.15_angstrom": {"O27": [4.59, 3.78, 2.41], "O33": [1.28, 8.19, 5.47], "O41": [3.43, 6.73, 4.32], "O67": [2.4, 4.42, 3.97], "O74": [3.99, 6.3, 0.41], "O78": [2.32, 6.22, 9.08], "Zr97": [4.55, 5.32, 5.48], "Zr108": [3.85, 5.65, 2.58], "H111": [4.45, 7.14, 11.1]}}, {"charge": "−1", "unpaired_electrons": 0, "lowest_of_the_charges_tried_at_fermi_levels": "above 3.68 eV", "formation_energy_in_hse06_ev": 4.57, "formation_energy_in_r2scan_ev": 3.78, "correction_included_in_hse06_ev": 0.06, "bonds_of_the_added_H": "Al at 1.64, Al at 1.66 Å", "other_minima": [{"uncorrected_energy_over_this_in_hse06_ev": 0.43, "unpaired_electrons": 0}], "unpaired_electrons_tried_in_either_method": [0], "starts": {"HSE06": 2, "r²SCAN": 18}, "largest_force_ev_per_angstrom": 0.03, "relaxed_positions_of_atoms_that_moved_over_0.15_angstrom": {"Al5": [2.18, 7.19, -0.13], "Al8": [10.71, 6.17, 1.69], "Al11": [2.71, 9.87, 8.55], "Al13": [1.79, 7.08, 7.26], "Al17": [2.6, 1.46, 0.4], "O24": [6.06, 7.35, 5.34], "O27": [4.46, 4.1, 2.65], "O28": [4.35, 10.31, 7.79], "O33": [1.07, 8.06, 5.29], "O34": [4.57, 8.17, 2.25], "O38": [1.83, 5.76, 2.23], "O44": [4.03, 6.29, 6.85], "O45": [0.36, 7.11, 0.16], "O47": [2.42, 8.29, 1.28], "O48": [7.56, 9.68, 4.11], "O50": [2.04, 10.66, 2.19], "O54": [3.7, 2.05, 9.52], "O56": [3.35, 3.67, 6.5], "O66": [1.98, 3.06, 1.0], "O67": [2.34, 4.26, 4.29], "O72": [9.1, 0.26, 10.12], "O74": [3.76, 6.28, 0.18], "O78": [2.34, 6.3, 8.73], "O86": [2.7, 8.6, 7.19], "O87": [4.58, 9.58, 5.23], "Zr97": [4.15, 5.0, 5.29], "Zr105": [4.78, 8.3, 6.79], "Zr108": [3.91, 6.18, 2.13], "Zr109": [5.77, 8.63, 3.73], "H111": [2.78, 8.51, 9.46]}}]}